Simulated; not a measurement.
{"formula": "Tl2La2PaS6", "space_group": "C2/m", "property": "band gap", "method": {"name": "HSE06, without phonons or spin–orbit coupling", "program": "dft", "known_error": "We have no test on such magnets, and in our tests on four magnetic dioxides of actinides HSE06 missed the measured gap by 0.3 eV on average."}, "notes": ["The least direct gap is taken within one spin.", "Spin–orbit coupling, which is left out, splits a partly filled f shell, and may change this gap markedly.", "Coordinates of k are in the reciprocal axes of the conventional cell.", "The remaining notes are on the crystal's structure and ground state.", "Few compounds of Pa have been made, so a missing competing phase is likelier than usual.", "A partly filled 5f shell has several states in r²SCAN, and a calculation can end in one that is up to 0.1 eV per atom above the lowest, with another gap and another ranking of the magnetic orders.", "r²SCAN puts the filled 5f levels of protactinium too high and the empty ones too low, so the real gap may be much wider than r²SCAN's.", "r²SCAN+rVV10 can choose the wrong magnetic order, or give one to a crystal that really has none."], "caution": "The crystal's structure or ground state is in some doubt; see the notes after the results.", "structure": {"cell": {"a": 7.301, "b": 12.569, "c": 7.716, "beta": 108.47}, "sites": [["Tl", "4g", 0, 0.1686, 0], ["La", "4h", 0, 0.3343, 0.5], ["Pa", "2c", 0, 0, 0.5], ["S", "4i", 0.2444, 0, 0.2946], ["S", "8j", 0.2249, 0.1601, 0.7006]], "relaxed_in": "r²SCAN+rVV10", "starting_structure": "a calculated one from the Alexandria database"}, "values": {"band_gap_eV": 2.12, "gap_type": "indirect, but nearly direct", "valence_top_at": "zone-boundary point k = (0, 0, 0.5)", "conduction_bottom_at": "zone-boundary point k = (0, 1, 0)", "least_direct_gap_eV": 2.13, "least_direct_gap_at": "zone-boundary point k = (0, 1, 0)", "band_gap_with_spin_orbit_eV": null}, "ground_state": {"method": "r²SCAN+rVV10", "program": "dft", "energy_above_hull_meV_per_atom": 86, "band_gap_eV": 0.66, "band_gap_with_spin_orbit_eV": 0.5, "magnetic_order": "ferromagnetic", "kind_of_order_is_decided_in_this_method": false}, "notes_on_the_results": {"notes": ["Both edges belong to the majority spin.", "HSE06 with spin–orbit coupling isn't set up here for magnets. The change that the coupling makes in r²SCAN+rVV10 would leave a gap of 1.96 eV, but what it does to this partly filled shell there needn't hold in HSE06.", "The remaining notes are on the crystal's structure and ground state.", "The ground state's moments on protactinium are the spins alone, without the orbital moments that spin–orbit coupling brings. The real moments on protactinium, and their order, may be quite different, or they may vanish.", "The magnetic order is undecided, since the lowest states are too close to rank with confidence."]}, "run_times": {"this_property": ["HSE06 single point with band energies, 2 runs (11 atoms, 3×3×3 k-mesh, bands at 7 k-points, spin-polarised): 2.2 to 4.1 min each on 16 vCPUs.", "PBEsol+U single point, 2 runs (11 atoms, 8 k-points, spin-polarised): 19 to 37 s each on 4 vCPUs (Intel Xeon).", "PBEsol+U search for the lowest filling of the orbitals (11 atoms, 8 k-points, spin-polarised, light settings): 44 s on 4 vCPUs (Intel Xeon).", "Together these used 1.8 vCPU-hours."]}}